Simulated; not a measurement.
{"title": "On ScF₃(100) at its sixfold site, one Sc atom takes 1 py", "sort": "ligand addition", "process": "A model of a step in thermal atomic layer etching. Materials and reagents are varied systematically, so this pair needn't be a known or workable etch.", "surface": "ScF₃(100) at its sixfold site. The reacting atom is one of the top Sc atoms, chosen for its bonds to F. It starts with 6 F as neighbours, of which 1 F is terminal.", "notation": "Each energy is that of its equation's right side less the left, so it's negative where energy is released. What isn't in square brackets is a gas. py is pyridine.", "series": [{"series": "On fluorides and fluorinated surfaces, a metal atom takes 1 py", "what_changes": "the surface", "here": "ScF₃(100) at its sixfold site"}, {"series": "On ScF₃(100) at its sixfold site, one Sc atom takes 1 of a neutral base", "what_changes": "the ligand", "here": "py"}, {"series": "On ScF₃(100) at its sixfold site, one Sc atom takes one py after another", "what_changes": "their number", "here": 1}], "method": {"slab": "The slab was cut from the crystal, at r²SCAN+rVV10's lattice, as a stoichiometric and nonpolar one whose ending the learned potential PET-MAD chose. Both its sides were relaxed in r²SCAN+rVV10 before its lowest atoms were held. For this record DFT relaxed all but the 35 held atoms of the slab's 120 (Sc₃₀F₉₀), in a periodic cell of 12.72 by 12.72 Å at 90° (1.62 nm²) that is 32.5 Å high.", "dft": "Plane-wave PAW DFT in our DFT code, with a cutoff of 570 eV (around which the plane waves fade out), the Γ point alone, Gaussian smearing of 0.02 eV and a dipole correction. Each gas is one molecule in a box, at the same cutoff. Structures were converged on r²SCAN+rVV10's own forces, to 0.03 eV/Å unless a doubt says otherwise, by our optimiser, in which a learned potential only chooses the next point. Each energy is then a single point with a search for lower electronic states, magnetic ones included. The values in HSE06-D3(BJ), rev-vdW-DF2, RPBE and ωB97M-V are such single points on r²SCAN+rVV10's structures, and not those methods' own minima or saddles. RPBE has no dispersion term, so can put a state that dispersion binds, as it does a large adsorbed molecule, far too high.", "search": "Each changed surface was searched with the potential PET-MAD-S 1.6, learned from r²SCAN without spin, with D3(BJ) added, in 192 to 672 relaxations from random starts, short hot dynamics, ligands placed anew and hops of anions. Only forms in which every ligand is whole and bonded to the reacting atom, and no other metal atom has moved by over 1.6 Å, were counted. Those counts include a deeper search, from new starts and with more moves of anions, for the surface without its Sc atom and 3 F. The vacancy was also searched without the limit on moves, which gained 0.1 eV at most. Molecules' shapes and spins were searched with the learned potential OrbMol-v2. DFT relaxed the lowest one or few of each, and its own lowest is given. A lower form may exist.", "crystal": "The bulk crystal is ScF₃ in the space group Pm-3m, relaxed in r²SCAN+rVV10, with a 5×5×5 mesh of k-points."}, "known_errors": ["This sort of step hasn't been checked against measurements on surfaces.", "A search with twice the effort and another seed led DFT to a form of one of the changed surfaces over 0.1 eV lower in 11 of 46 repeated cases (by up to 1.33 eV). Those repeats were made without any deeper search. On halides, slabs with 1.5 to 2.1 times the atoms changed 12 cases' energies by 0.076 eV on average (2.1% of their mean size), and by at most 0.22. VASP, on the same structures and where it found the same total moments, changed 26 cases' energies by 0.035 eV on average (1.3% of their mean size), and by at most 0.18. A finer k-mesh changed 24 cases' energies by 0.007 eV on average (0.2% of their mean size), and by at most 0.08.", "With two or more ligands on the atom, one search alone can miss a far lower form. ", "Molecules and crystals passed our check of the changes between like cases, against measured or tabulated enthalpies, which include the vibrations that these energies lack. r²SCAN+rVV10's mean errors, with their shares of the enthalpies' mean size, were 0.17 eV (5%) for 19 sublimations of halides, 0.10 eV (9%) for 13 gaseous dimers and adducts, 0.31 eV (33%) for 9 gas reactions that each exchange two to four F for Cl (half of it from InF₃ alone) and 0.33 eV (35%) for 4 reactions that form gaseous acetylacetonates. In the first two groups its values mostly lie above the enthalpies. On r²SCAN+rVV10's structures the four shares were 4, 8, 50 and 52% in HSE06-D3(BJ); 11, 10, 39 and 46% in rev-vdW-DF2; 43, 42, 41 and 53% in RPBE; 4, 5, 35 and 24% in ωB97M-V.", "Energies are electronic ones, extrapolated to no smearing, with no zero-point, thermal or entropy terms and no spin–orbit coupling. They hold for this slab and coverage, and the slab's size wasn't varied for this case.", "These are differences between minima. No barrier was calculated, nor any decomposition of the ligands, and each gas is the one written molecule, though some would condense or form larger ones."], "doubts": ["Some of these results are doubtful; see the notes after them."], "values": [{"quantity": "energy to take up the last ligand", "definition": "[the starting surface] + pyridine → [the surface with 1 py on its Sc atom]", "eV": {"r²SCAN+rVV10": -1.46, "HSE06-D3(BJ)": -1.37, "rev-vdW-DF2": -1.22, "RPBE": -0.18, "ωB97M-V": -1.48}, "agreement": "The 4 methods with dispersion agree on the sign, and span 0.26 eV, or 18% of r²SCAN+rVV10's value. RPBE, without dispersion, has the same sign as r²SCAN+rVV10."}, {"quantity": "energy for the atom to leave with its ligands", "definition": "[the surface with 1 py on its Sc atom] → [the surface without its Sc atom and 3 F] + ScF₃(py)", "eV": {"r²SCAN+rVV10": 4.42, "HSE06-D3(BJ)": 4.86, "rev-vdW-DF2": 4.03, "RPBE": 3.13, "ωB97M-V": 4.48}, "agreement": "The 4 methods with dispersion agree on the sign, and span 0.83 eV, or 19% of r²SCAN+rVV10's value. RPBE, without dispersion, has the same sign as r²SCAN+rVV10."}, {"quantity": "energy for the atom to leave as its plain halide", "definition": "[the starting surface] → [the surface without its Sc atom and 3 F] + ScF₃", "eV": {"r²SCAN+rVV10": 4.58, "HSE06-D3(BJ)": 5.08, "rev-vdW-DF2": 4.35, "RPBE": 4.2, "ωB97M-V": 4.59}, "agreement": "The 4 methods with dispersion agree on the sign, and span 0.73 eV, or 16% of r²SCAN+rVV10's value. RPBE, without dispersion, has the same sign as r²SCAN+rVV10."}, {"quantity": "energy of the whole removal from this site", "definition": "[the starting surface] + pyridine → [the surface without its Sc atom and 3 F] + ScF₃(py)", "eV": {"r²SCAN+rVV10": 2.96, "HSE06-D3(BJ)": 3.49, "rev-vdW-DF2": 2.81, "RPBE": 2.95, "ωB97M-V": 3.0}, "agreement": "The 4 methods with dispersion agree on the sign, and span 0.68 eV, or 23% of r²SCAN+rVV10's value. RPBE, without dispersion, has the same sign as r²SCAN+rVV10."}, {"quantity": "energy of the whole removal from the bulk crystal", "definition": "[one Sc atom's share of the bulk crystal] + pyridine → ScF₃(py)", "eV": {"r²SCAN+rVV10": 2.15, "HSE06-D3(BJ)": 2.11, "rev-vdW-DF2": 1.73, "RPBE": 1.23, "ωB97M-V": 2.19}, "agreement": "The 4 methods with dispersion agree on the sign, and span 0.46 eV, or 21% of r²SCAN+rVV10's value. RPBE, without dispersion, has the same sign as r²SCAN+rVV10."}], "notes": ["In the search for the surface with 1 py on its Sc atom, the learned potential met a form 0.49 eV below its own lowest, in which a ligand was no longer bonded to the reacting atom, and which DFT didn't calculate. That form was passed over, so the state may be metastable.", "With 1 py, 1 of the surface's own F has gone to a new site, and that state's energy includes this, on which the methods can differ much."], "states": {"about": "All of these are r²SCAN+rVV10's, unless a key names another method. An atom's number is its place in the cell, and a bonded neighbour is any atom within about 1.3 times the sum of the covalent radii. A slab's gap and edges are those of the whole thin slab at its k-points, surface states and underside included, so they aren't the material's own. Where a molecule has no bound empty level, its LUMO is a state of its box. The dipole is the whole cell's, and is positive where its positive end is on top. Numbers differ from state to state. Positions are those of the reacting atom, its ligands and their bonded neighbours, or of the atoms around a vacancy, with the vacuum along +z.", "each": [{"state": "the starting surface", "formula": "Sc₃₀F₉₀", "bonded_neighbours_Å": {"Sc30": "F115 1.83, F93 2.07, F106 2.07, F110 2.07, F92 2.07, F90 2.15"}, "bonds_that_tie_it_to_the_surface_Å": {"Sc30": [2.07, 2.07, 2.07, 2.07, 2.15]}, "bader_charges_e": {"Sc30": 2.25}, "gap_eV": {"r²SCAN+rVV10": 5.96, "HSE06-D3(BJ)": 7.66}, "band_edges_from_the_vacuum_eV": {"r²SCAN+rVV10": {"highest_filled": -10.08, "lowest_empty": -4.12}, "HSE06-D3(BJ)": {"highest_filled": -11.18, "lowest_empty": -3.52}}, "dipole_e_Å": 0.01, "positions_Å": "Sc30 0.02 -0.01 16.37; F90 0.09 -0.13 14.22; F92 -1.93 0.63 16.08; F93 -0.62 -1.97 16.28; F106 1.97 -0.67 16.30; F110 0.68 1.93 16.11; F115 -0.08 0.12 18.19"}, {"state": "the surface with 1 py on its Sc atom", "formula": "Sc₃₀C₅H₅NF₉₀", "other_starts_relaxed_by_dft_lie_higher_by_eV": [0.1, 0.11, 0.12], "bonded_neighbours_Å": {"Sc30": "F115 1.96, F90 2.01, F106 2.05, F93 2.05, F110 2.06, N121 2.29"}, "bonds_that_tie_it_to_the_surface_Å": {"Sc30": [1.96, 2.01, 2.05, 2.05, 2.06]}, "ligands'_bonds_to_metal_atoms_Å": ["py: N121–Sc30 2.29"], "rise_from_its_starting_place_Å": -0.25, "bader_charges_e": {"Sc30": 2.26, "N121": -1.36, "sum over the ligands": 0.14}, "gap_eV": {"r²SCAN+rVV10": 4.49, "HSE06-D3(BJ)": 5.37}, "band_edges_from_the_vacuum_eV": {"r²SCAN+rVV10": {"highest_filled": -8.22, "lowest_empty": -3.73}, "HSE06-D3(BJ)": {"highest_filled": -8.67, "lowest_empty": -3.3}}, "dipole_e_Å": 0.77, "positions_Å": "Sc30 0.03 0.00 16.13; F90 0.18 -0.42 14.16; F93 -0.61 -1.92 16.44; F106 1.94 -0.67 16.41; F110 0.69 1.86 15.52; F115 -1.83 0.59 15.97; N121 0.27 1.16 18.09; C122 -0.82 1.70 18.67; C123 -0.79 2.91 19.34; C124 0.40 3.61 19.41; C125 1.55 3.04 18.86; C126 1.44 1.81 18.23; H127 -1.76 1.16 18.55; H128 -1.71 3.32 19.74; H129 0.45 4.58 19.88; H130 2.53 3.50 18.93; H131 2.31 1.34 17.79"}, {"state": "pyridine", "formula": "C₅H₅N", "bader_charges_e": {"N1": -1.24}}, {"state": "the surface without its Sc atom and 3 F", "formula": "Sc₂₉F₈₇", "other_starts_relaxed_by_dft_lie_higher_by_eV": [0.13, 0.51, 0.78], "bonded_neighbours_Å": {"F88": "Sc20 1.85", "F90": "Sc23 2.02, Sc24 2.17", "F111": "Sc27 1.95, Sc17 2.05", "Sc27": "F111 1.95, F102 2.03, F103 2.04, F97 2.08, F108 2.09, F96 2.12", "Sc21": "F63 1.96, F104 2.03, F92 2.07, F105 2.10, F107 2.10, F91 2.10", "Sc28": "F110 1.83, F106 2.11, F83 2.11, F103 2.11, F99 2.13, F104 2.16", "Sc24": "F72 1.96, F108 2.04, F98 2.06, F91 2.09, F97 2.09, F90 2.17", "Sc17": "F51 1.96, F81 2.00, F82 2.02, F80 2.03, F73 2.05, F111 2.05"}, "gap_eV": {"r²SCAN+rVV10": 5.52, "HSE06-D3(BJ)": 7.12}, "dipole_e_Å": 1.14, "positions_Å": "Sc17 3.83 -1.26 11.92; Sc21 11.31 -4.97 15.66; Sc24 7.96 -2.74 15.91; Sc27 4.99 -1.30 15.62; Sc28 2.59 -4.58 16.35; F88 0.06 -0.02 14.17; F90 8.70 -0.74 16.27; F111 3.99 -1.08 13.96"}, {"state": "ScF₃(py)", "formula": "ScC₅H₅NF₃", "bonded_neighbours_Å": {"Sc1": "F2 1.86, F3 1.86, F4 1.87, N5 2.25"}, "bader_charges_e": {"Sc1": 2.13, "F2": -0.74, "F3": -0.74, "F4": -0.75, "N5": -1.36}, "homo_lumo_gap_eV": {"r²SCAN+rVV10": 4.94, "HSE06-D3(BJ)": 5.74}, "positions_Å": "Sc1 8.54 7.36 10.15; F2 9.53 6.38 8.92; F3 6.78 6.79 10.39; F4 9.45 8.16 11.57; N5 8.17 9.30 9.06; C6 8.76 10.43 9.48; C7 8.57 11.64 8.85; C8 7.74 11.69 7.74; C9 7.12 10.53 7.30; C10 7.36 9.35 7.99; H11 9.39 10.33 10.36; H12 9.06 12.53 9.22; H13 7.57 12.63 7.22; H14 6.47 10.52 6.44; H15 6.90 8.42 7.69"}, {"state": "ScF₃", "formula": "ScF₃", "bonded_neighbours_Å": {"Sc1": "F3 1.84, F4 1.84, F2 1.84"}, "bader_charges_e": {"Sc1": 2.16, "F4": -0.72}}]}, "notes_on_the_results": {"doubts": ["In the surface without its Sc atom and 3 F, 3 atoms that lay over 6 Å from the site have moved by over 0.9 Å, so its energy includes a wider rearrangement, and may depend on the cell.", "Against the bulk crystal the vacancy costs 0.81 eV in r²SCAN+rVV10 but 1.38 in HSE06-D3(BJ), so its form may be peculiar to the former."]}, "run_times": ["r²SCAN+rVV10 relaxation in our DFT code, with the learned potential PET-MAD choosing the steps, 15 runs (116 to 131 atoms): 50 to 211 s each on 16 vCPUs (AMD EPYC, AMD EPYC 9755, Intel Xeon).", "r²SCAN+rVV10 single point in our DFT code, with a search for lower electronic states, 15 runs (116 to 131 atoms): 88 to 285 s each on 16 vCPUs (AMD EPYC, Intel Xeon).", "search for low forms with the learned potential PET-MAD and D3(BJ), 5 runs (116 to 131 atoms): 2,162 to 8,216 s each on 16 vCPUs (AMD EPYC, Intel Xeon).", "search for low forms with the learned potential PET-MAD and D3(BJ) (120 atoms): 2,358 s on 32 vCPUs (AMD EPYC).", "rev-vdW-DF2 single point in our DFT code, with a search for lower electronic states, 4 runs (116 to 131 atoms): 53 to 92 s each on 16 vCPUs (AMD EPYC).", "RPBE single point in our DFT code, with a search for lower electronic states, 4 runs (116 to 131 atoms): 38 to 118 s each on 16 vCPUs (AMD EPYC, Intel Xeon).", "HSE06-D3(BJ) single point in our DFT code, with a search for lower electronic states, 2 runs (120 to 131 atoms): 23 to 24 s each on one H100.", "ωB97M-V single point in our DFT code, with a search for lower electronic states, 2 runs (116 to 120 atoms): 48 to 54 s each on one H200.", "ωB97M-V single point in our DFT code, with a search for lower electronic states (131 atoms): 74 s on one H100.", "search for a molecule's low forms with the learned potential OrbMol-v2, 3 runs (4 to 15 atoms): 13 to 45 s each on 8 vCPUs (AMD EPYC, Intel Xeon).", "r²SCAN+rVV10 relaxation of a molecule in our DFT code, with the learned potential OrbMol-v2 choosing the steps, 3 runs (4 to 15 atoms): 16 to 208 s each on 16 vCPUs (AMD EPYC).", "r²SCAN+rVV10 single point of a molecule in our DFT code, with a search for lower electronic states, 2 runs (4 to 11 atoms): 37 to 74 s each on 8 vCPUs (AMD EPYC).", "rev-vdW-DF2 single point of a molecule in our DFT code, with a search for lower electronic states, 2 runs (4 to 11 atoms): 20 to 30 s each on 8 vCPUs (AMD EPYC).", "RPBE single point of a molecule in our DFT code, with a search for lower electronic states, 2 runs (4 to 11 atoms): 9 to 16 s each on 8 vCPUs (AMD EPYC).", "HSE06-D3(BJ) single point of a molecule in our DFT code, with a search for lower electronic states, 2 runs (4 to 11 atoms): 24 to 37 s each on 8 vCPUs (AMD EPYC).", "ωB97M-V single point of a molecule in our DFT code, with a search for lower electronic states, 2 runs (4 to 11 atoms): 60 to 92 s each on 8 vCPUs (AMD EPYC).", "HSE06-D3(BJ) single point in our DFT code, with a search for lower electronic states (116 atoms): 19 s on one H200.", "r²SCAN+rVV10 single point of a molecule in our DFT code, with a search for lower electronic states (15 atoms): 105 s on 16 vCPUs (Intel Xeon).", "rev-vdW-DF2 single point of a molecule in our DFT code, with a search for lower electronic states (15 atoms): 72 s on 16 vCPUs (Intel Xeon).", "RPBE single point of a molecule in our DFT code, with a search for lower electronic states (15 atoms): 21 s on 16 vCPUs (AMD EPYC).", "HSE06-D3(BJ) single point of a molecule in our DFT code, with a search for lower electronic states (15 atoms): 40 s on 16 vCPUs (AMD EPYC).", "ωB97M-V single point of a molecule in our DFT code, with a search for lower electronic states (15 atoms): 202 s on 16 vCPUs (AMD EPYC).", "HSE06-D3(BJ) single point in our DFT code, with a search for lower electronic states (116 atoms): 559 s on 16 vCPUs (Intel Xeon).", "ωB97M-V single point in our DFT code, with a search for lower electronic states (116 atoms): 2,511 s on 16 vCPUs (Intel Xeon).", "r²SCAN+rVV10 single point of the bulk crystal in our DFT code, with a search for lower electronic states (4 atoms): 5 s on 16 vCPUs (AMD EPYC).", "rev-vdW-DF2 single point of the bulk crystal in our DFT code, with a search for lower electronic states (4 atoms): 4 s on 16 vCPUs (AMD EPYC).", "RPBE single point of the bulk crystal in our DFT code, with a search for lower electronic states (4 atoms): 5 s on 16 vCPUs (AMD EPYC).", "HSE06-D3(BJ) single point of the bulk crystal in our DFT code, with a search for lower electronic states (4 atoms): 13 s on one H200.", "ωB97M-V single point of the bulk crystal in our DFT code, with a search for lower electronic states (4 atoms): 16 s on one H200."]}